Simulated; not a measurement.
{"material": "amorphous Ca₇₀Mg₃₀", "nominal_atomic_percent": {"Ca": 70.0, "Mg": 30.0}, "how_its_cells_were_made": "The learned potential PET-MAD-S 1.6 cooled 6 melts of about 100 atoms (starting temperature 1300 to 1400 K) at 14 to 16 K/ps, with its pressure corrected to DFT's, to 45% of their starting temperature, and then to 300 K in a few ps. VASP, in r²SCAN at one k-point, without spin, then relaxed each glass's atoms and volume at 0 K. So fast a quench leaves more disorder than a real glass has, and the composition may really crystallise or unmix.", "cell": "Number 6 of 6. One cell's values scatter about the glass's.", "atoms_in_the_cell": {"Ca": 70, "Mg": 30}, "structure": {"method": "A learned potential's quench, relaxed in r²SCAN by VASP.", "cubic_cell_side_angstrom": 15.472, "positions_angstrom": {"Ca": [[3.34, 5.14, 5.0], [10.59, 13.37, 0.06], [5.13, 9.28, 9.36], [2.71, 11.2, 4.99], [0.98, 1.61, 9.65], [11.38, 13.5, 4.04], [1.23, 14.5, 4.03], [0.73, 12.35, 14.55], [2.7, 10.63, 11.92], [3.24, 0.08, 0.87], [0.95, 0.08, 12.87], [10.52, 10.01, 5.77], [11.16, 12.97, 8.34], [15.42, 5.74, 15.26], [5.26, 14.49, 4.03], [14.65, 14.59, 7.69], [1.19, 8.05, 9.42], [10.12, 0.81, 9.97], [12.43, 6.48, 10.05], [11.91, 5.94, 14.01], [7.76, 6.51, 14.91], [13.56, 9.03, 0.57], [9.11, 8.14, 8.72], [3.55, 11.9, 1.47], [6.63, 2.37, 5.75], [13.51, 9.72, 8.29], [7.11, 0.15, 15.14], [5.66, 9.67, 14.41], [3.27, 14.96, 7.39], [8.75, 0.48, 2.93], [9.22, 3.99, 12.02], [10.09, 0.66, 6.4], [5.8, 3.26, 13.48], [9.81, 9.69, 14.63], [9.67, 4.35, 8.09], [6.34, 6.07, 7.03], [4.41, 8.39, 3.22], [13.48, 1.03, 4.29], [15.41, 4.76, 11.52], [0.58, 4.94, 7.75], [12.48, 6.63, 6.19], [4.48, 13.63, 13.33], [10.7, 3.75, 4.33], [10.41, 0.83, 13.47], [11.06, 10.28, 11.12], [5.44, 2.62, 2.02], [13.12, 2.68, 7.82], [8.17, 12.81, 5.62], [10.86, 6.91, 2.22], [8.04, 9.08, 2.79], [7.26, 5.43, 3.25], [13.91, 12.62, 1.72], [1.77, 11.45, 8.29], [13.59, 2.53, 13.94], [15.09, 0.56, 0.93], [6.47, 6.37, 11.14], [3.07, 6.7, 12.47], [7.36, 12.38, 1.39], [14.58, 12.49, 10.96], [0.41, 8.1, 5.54], [14.37, 11.75, 5.41], [8.18, 12.88, 12.23], [6.37, 3.0, 9.53], [4.08, 5.79, 0.62], [1.23, 3.38, 2.52], [14.58, 8.76, 12.45], [2.25, 3.07, 14.18], [9.5, 3.39, 0.6], [6.95, 14.85, 8.52], [1.94, 8.9, 15.32]], "Mg": [[7.64, 9.63, 11.6], [3.39, 1.71, 4.61], [11.77, 0.8, 1.28], [7.94, 11.39, 8.86], [3.6, 8.3, 6.67], [9.19, 6.9, 5.47], [13.12, 3.71, 1.73], [6.9, 9.34, 6.2], [4.2, 0.68, 10.85], [14.06, 6.43, 2.89], [10.98, 10.68, 2.21], [7.18, 0.62, 11.81], [3.56, 2.95, 7.67], [9.62, 7.34, 12.04], [0.6, 10.1, 2.66], [14.46, 4.24, 4.85], [3.29, 3.71, 10.91], [5.8, 11.23, 4.07], [0.8, 2.0, 6.14], [5.1, 12.63, 10.15], [2.27, 13.81, 10.52], [13.4, 0.37, 10.99], [12.84, 11.51, 13.86], [13.41, 14.53, 13.98], [11.48, 13.55, 11.87], [1.49, 6.95, 2.58], [5.24, 11.97, 7.12], [3.67, 5.9, 8.89], [12.26, 3.27, 11.0], [13.11, 9.18, 3.86]]}}, "density": {"method": "The volume that VASP's r²SCAN gave after the learned potential's quench.", "known_error": "Against 31 measured amorphous metals it was 3% high on average, and its root-mean-square error in a change was 9%.", "g_per_cm3": 1.58}, "resistivity": {"method": "Calculated by the Kubo–Greenwood formula, in r²SCAN without spin, by our plane-wave PAW DFT code, at 500 eV on a shifted 3×3×3 mesh. The formula's delta function is broadened to a half-width of 0.1 eV at 1/e of its height. The conductivity is averaged over the axes. The structure is VASP's relaxed one, with no thermal motion, so the temperature enters only by the Fermi function. Spin–orbit coupling, localisation beyond the cell, and a real sample's impurities, voids and surfaces are left out.", "known_error": "It narrowly missed our bar on 93 measured amorphous metals with under 40% of Mn, Fe and Co. It was about 10% low on average, and the root-mean-square error of the logarithm was 26% (32% among films), against 53% for one constant. By a split made afterwards, the 71 that are based on transition metals give 21% against 28%, with 83% of clearly different pairs in the right order, where our bar is 85%. All ten that measure over 300 µΩ cm came out at 0.4 to 0.7 of that. Only one of the 93 held nitrogen, and none was a boride or phosphide of an early transition metal.", "cautions": ["Some of these results are doubtful; see the notes after them."], "at_300_k_microohm_cm": 60.4, "at_other_broadenings_microohm_cm": {"0.05 eV": 59.8, "0.2 eV": 73.6, "0.4 eV": 122.0}, "notes_on_the_results": {"cautions": ["In this cell, the program found no broadening at which the conductivity is level at 300 K.", "Halving or doubling the broadening changes it by over a fifth, so it isn't converged.", "Among the 16 checked alloys that were calculated at under 100 µΩ cm, one constant did nearly as well as this method (27% against 24%), and so good a conductor can need a larger cell."]}}, "density_of_states": {"method": "Our sums over the same levels, in r²SCAN without spin, by our plane-wave PAW DFT code, each broadened by exp(−x²/s²) with s = 0.15 eV, and counting both spins.", "known_error": "It wasn't checked against measurements. A measured Sommerfeld coefficient is larger than the bare one, by the electrons' coupling to vibrations and spins.", "at_the_fermi_level_per_ev_and_atom": 0.96}, "run_times": ["r²SCAN ground state and Kubo–Greenwood sums in our DFT code (100 atoms): 531 s on 16 vCPUs (AMD EPYC)."]}